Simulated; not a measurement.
{"material": "amorphous SiO₂/largely crystalline HfO₂ with an oxide layer of 75% Al and 25% Pb", "family": "dipole layers between amorphous silica and largely crystalline hafnia", "design": {"dopant": "Pb", "codopant": "Al", "share": 75}, "added_cations_1e14_per_cm2": {"Al": 5.44, "Pb": 1.81}, "method": "Learned potentials made this structure. NEP89 quenched the two films, and PET-MAD relaxed them, and then, with every mass set to 25 u, melted the middle of the stack at 5000 K, held it at 3200 K for 4.5 ps, cooled it to 1400 K in 9 ps and then to 100 K, and relaxed it. r²SCAN at 500 eV (PAW, Γ point, dipole correction) then relaxed it for up to 12 steps, towards 0.12 eV/Å. Atoms tagged 0 stayed where the potentials put them, and those tagged 2 moved as one body. The undoped stacks' and crystalline oxides' values were calculated beforehand in the DFT code, with the same PAW files. A threshold shift is the vacuum step of a blank, which is the same stack with a layer of HfO₂, less this stack's.", "check_against_measurements": "This method missed its check: for six elements, differences between mean shifts were 0.32 V off, where 0.25 was allowed and predicting no change gives 0.44. That supports a large change's direction, and not its size. The other quantities are unchecked. Measured with Al alone, in other stacks: +40 mV for each 10¹⁴/cm² (Suarez-Segovia et al., IEEE Electron Device Letters), and +0.12 V for 0.56 nm of its oxide (Zheng et al., IEEE Transactions on Electron Devices, 2022). No measured shift was compared for Pb.", "limits": "There is no silicon channel, gate metal or fixed charge, and the layer was put at the interface by hand. The potentials have no explicit long-range electrostatics. PET-MAD's energies favour large dipoles more than r²SCAN's do, so it probably exaggerates differences between layers. The slab's free faces can set its gap. The melt's height is fixed by an assumed volume for each oxide, which the added thickness mostly repeats.", "note": "This is one small glass. Its step scatters from glass to glass by 0.6 to 1.2 V, depending on the layer, so only the mean of many is a prediction. A state's shares are as the DFT code divides it among the atoms, and another division would give other shares.", "zero_of_the_shifts": "The blank only adds HfO₂ to HfO₂, which should shift nothing, yet its vacuum step lies 0.26 ± 0.05 V from that of the stack with no layer, for an unknown cause. So the zero of these shifts is unsure by about that much, and those from the blank were mostly more negative than the measured ones. This layer's mean shift is negative from the blank and positive from the stack with no layer, so the calculation doesn't show which way it moves a threshold.", "threshold_shift_of_all_cells_V": {"mean": -0.208, "standard_error": 0.081, "cells": 128, "mean_from_the_stack_with_no_layer": 0.057}, "r2SCAN": {"vacuum_step_hafnia_less_silica_eV": -1.779, "slab_gap_eV": 3.972, "highest_filled_state_shares": {"O": 0.94, "Si": 0.01, "Hf": 0.03, "Pb": 0.01, "Al": 0.02}, "lowest_empty_state_shares": {"O": 0.43, "Si": 0.01, "Hf": 0.19, "Pb": 0.37, "Al": 0.01}, "threshold_shift_V": 0.09, "largest_force_left_eV_per_angstrom": 1.225, "dopants": {"Al": {"effective_coordination_number": 4.03, "oxygen_bond_angstrom": 1.78, "share_of_its_oxygens_on_Si": 0.36, "share_of_its_oxygens_on_Hf": 0.68}, "Pb": {"effective_coordination_number": 3.55, "oxygen_bond_angstrom": 2.392, "share_of_its_oxygens_on_Si": 0.25, "share_of_its_oxygens_on_Hf": 0.62}}, "Si_O_Si_bridges": 45, "oxygens_on_one_Si": 7, "O_O_bonds": 0}, "structure_from_the_learned_potentials": {"cell_angstrom": [10.5, 10.5, 29.0], "elements": "O O O O O O O O O Si O O Si Si O Si Si Si O O O O O O O Si O O O O O Si O O O O O O O O O O Si Si Si O Si O O O Si O O O Si Si O O Si Si Si O Si O Si Si O O Si O Si Si O Hf O O O O O O O Hf Hf O O O Hf Hf O Hf O O O Hf Hf O Hf O O O Hf O O O O O O Hf O O O O Hf O O Hf O Hf Hf O O O O Hf O Hf O O O O O Hf O Hf Hf O Hf Hf O Hf O Hf O O O O O Pb Al Al O O O O O O O O Al Al Al Al Pb", "tags": "1001000100101011101011011101100011011110001100100000001011101111101100002221211212211121211222111111121212112122211111221221121112222212212221221111111111111111111", "positions_angstrom": [[1.024, 2.801, 9.77], [7.977, 2.748, 6.985], [0.426, 9.484, 7.568], [7.186, 9.774, 15.84], [2.584, 2.646, 5.858], [4.185, 0.449, 6.319], [9.515, 9.741, 5.381], [1.482, 5.552, 9.913], [2.039, 4.202, 7.884], [7.746, 1.691, 8.181], [0.207, 9.491, 12.406], [6.371, 1.012, 7.724], [1.909, 1.447, 9.6], [0.568, 9.525, 5.941], [6.712, 3.596, 13.646], [5.213, 4.722, 9.643], [1.258, 4.121, 10.699], [9.56, 9.828, 8.355], [6.004, 7.733, 10.281], [1.297, 8.131, 5.444], [8.425, 6.053, 10.383], [3.232, 1.53, 10.527], [8.597, 4.931, 5.744], [8.481, 8.329, 11.875], [7.596, 2.147, 9.741], [3.848, 2.834, 11.225], [0.085, 3.268, 6.356], [6.821, 6.548, 12.558], [5.238, 5.376, 11.114], [8.351, 9.051, 7.6], [9.152, 0.88, 8.185], [5.559, 10.349, 6.977], [4.426, 2.618, 12.698], [0.08, 4.304, 11.725], [2.138, 6.81, 7.62], [1.176, 0.318, 10.538], [9.703, 9.18, 9.811], [6.576, 1.44, 12.14], [2.7, 3.944, 11.424], [9.245, 4.48, 8.328], [2.243, 1.184, 8.01], [7.773, 6.522, 7.695], [8.376, 6.73, 11.857], [4.133, 9.249, 12.315], [9.147, 3.828, 6.819], [1.614, 5.299, 5.561], [5.874, 2.25, 13.364], [8.038, 7.598, 5.358], [1.598, 0.23, 5.608], [6.657, 4.666, 8.955], [1.607, 3.85, 6.366], [4.051, 5.562, 8.878], [10.165, 6.702, 6.724], [6.602, 9.758, 5.837], [7.441, 1.007, 10.892], [1.216, 6.734, 6.284], [1.102, 1.47, 13.089], [5.257, 9.485, 13.42], [5.621, 9.254, 9.78], [2.69, 1.112, 6.441], [5.445, 6.881, 11.56], [4.464, 9.738, 10.793], [9.465, 9.515, 11.369], [6.889, 10.202, 10.084], [1.347, 0.157, 12.192], [8.066, 5.465, 8.875], [4.86, 3.209, 10.004], [8.851, 0.5, 11.493], [8.619, 6.443, 6.322], [5.19, 9.317, 8.209], [2.451, 5.576, 8.632], [8.099, 9.102, 5.988], [5.54, 3.926, 21.824], [4.07, 7.427, 23.212], [2.775, 2.18, 23.587], [4.306, 5.378, 16.614], [5.217, 9.177, 23.637], [6.49, 7.418, 18.023], [9.874, 5.826, 16.212], [8.07, 3.928, 21.634], [4.652, 3.455, 18.724], [6.657, 5.677, 22.115], [1.406, 2.18, 22.112], [1.539, 7.199, 17.801], [6.854, 5.562, 19.969], [1.567, 4.328, 14.155], [1.407, 9.179, 22.11], [0.339, 5.569, 17.943], [10.468, 2.177, 23.638], [2.841, 0.235, 19.491], [2.382, 7.164, 14.921], [2.776, 9.182, 23.584], [2.774, 5.683, 23.586], [4.07, 0.427, 23.214], [8.505, 3.989, 15.938], [9.45, 0.553, 17.577], [2.877, 4.028, 19.5], [1.64, 3.977, 17.92], [1.966, 2.17, 19.898], [9.584, 3.735, 17.703], [5.625, 9.422, 18.021], [2.82, 7.429, 21.627], [1.671, 9.145, 20.068], [5.215, 5.676, 23.637], [1.512, 5.631, 19.976], [8.025, 5.68, 23.591], [6.924, 2.288, 20.006], [5.541, 5.415, 18.139], [0.29, 3.929, 21.825], [6.764, 9.276, 19.928], [0.291, 7.429, 21.824], [10.469, 9.178, 23.637], [9.321, 7.428, 23.217], [6.936, 0.727, 17.993], [0.798, 2.065, 15.956], [3.153, 5.457, 14.978], [7.022, 3.939, 17.812], [0.474, 1.978, 17.862], [4.069, 3.926, 23.215], [8.07, 0.428, 21.633], [9.2, 8.97, 19.284], [8.027, 2.18, 23.592], [8.072, 7.427, 21.633], [8.317, 3.868, 19.439], [9.272, 5.855, 19.196], [6.658, 2.179, 22.117], [4.668, 0.732, 18.812], [4.6, 9.544, 16.271], [4.011, 5.875, 19.378], [2.82, 0.429, 21.628], [5.542, 0.429, 21.825], [9.323, 0.427, 23.216], [0.292, 0.428, 21.821], [1.406, 5.68, 22.111], [2.606, 7.411, 19.474], [5.217, 2.177, 23.642], [6.658, 9.178, 22.114], [8.466, 0.331, 19.47], [5.544, 7.427, 21.824], [9.32, 3.928, 23.219], [8.026, 9.181, 23.59], [7.955, 7.464, 19.532], [2.818, 3.929, 21.631], [10.468, 5.679, 23.64], [9.698, 3.63, 14.306], [9.513, 2.107, 19.633], [1.777, 0.458, 17.918], [8.713, 7.432, 15.203], [5.794, 2.094, 18.674], [5.659, 10.158, 14.965], [7.331, 5.619, 15.273], [5.613, 1.368, 14.668], [3.93, 8.821, 18.871], [9.343, 6.204, 13.058], [2.715, 9.913, 12.702], [8.026, 2.157, 15.777], [4.149, 7.607, 12.147], [4.65, 5.549, 13.8], [6.316, 5.248, 13.887], [10.485, 4.86, 13.336], [0.753, 2.646, 14.357], [8.03, 0.65, 16.534], [2.27, 9.058, 16.009]]}, "structure_after_r2SCAN": {"cell_angstrom": [10.5, 10.5, 29.0], "elements": "O O O O O O O O O Si O O Si Si O Si Si Si O O O O O O O Si O O O O O Si O O O O O O O O O O Si Si Si O Si O O O Si O O O Si Si O O Si Si Si O Si O Si Si O O Si O Si Si O Hf O O O O O O O Hf Hf O O O Hf Hf O Hf O O O Hf Hf O Hf O O O Hf O O O O O O Hf O O O O Hf O O Hf O Hf Hf O O O O Hf O Hf O O O O O Hf O Hf Hf O Hf Hf O Hf O Hf O O O O O Pb Al Al O O O O O O O O Al Al Al Al Pb", "tags": "1001000100101011101011011101100011011110001100100000001011101111101100002221211212211121211222111111121212112122211111221221121112222212212221221111111111111111111", "positions_angstrom": [[0.962, 2.865, 9.808], [7.977, 2.748, 6.985], [0.426, 9.484, 7.568], [7.182, 9.369, 15.011], [2.584, 2.646, 5.858], [4.185, 0.449, 6.319], [9.515, 9.741, 5.381], [1.428, 5.6, 9.867], [2.039, 4.202, 7.884], [7.746, 1.691, 8.181], [0.105, 9.5, 12.29], [6.371, 1.012, 7.724], [1.845, 1.512, 9.562], [0.568, 9.525, 5.941], [6.392, 3.559, 13.982], [5.203, 4.694, 9.619], [1.18, 4.221, 10.722], [9.56, 9.828, 8.355], [5.789, 7.711, 10.518], [1.297, 8.131, 5.444], [8.379, 6.077, 10.374], [3.082, 1.583, 10.613], [8.597, 4.931, 5.744], [8.331, 8.333, 11.886], [7.558, 2.13, 9.732], [3.757, 2.905, 11.208], [0.085, 3.268, 6.356], [6.723, 6.51, 12.571], [5.223, 5.277, 11.106], [8.351, 9.051, 7.6], [9.152, 0.88, 8.185], [5.559, 10.349, 6.977], [4.309, 2.746, 12.715], [0.066, 4.504, 11.787], [2.138, 6.81, 7.62], [1.076, 0.277, 10.305], [9.579, 9.159, 9.806], [6.519, 1.657, 12.127], [2.654, 4.06, 11.414], [9.245, 4.48, 8.328], [2.243, 1.184, 8.01], [7.773, 6.522, 7.695], [8.215, 6.738, 11.844], [3.812, 9.086, 11.958], [9.147, 3.828, 6.819], [1.614, 5.299, 5.561], [5.683, 2.19, 13.383], [8.038, 7.598, 5.358], [1.598, 0.23, 5.608], [6.657, 4.666, 8.955], [1.607, 3.85, 6.366], [4.051, 5.562, 8.878], [10.165, 6.702, 6.724], [6.602, 9.758, 5.837], [7.303, 1.028, 10.9], [1.216, 6.734, 6.284], [1.057, 1.507, 12.726], [5.079, 9.209, 12.936], [5.467, 9.168, 9.804], [2.69, 1.112, 6.441], [5.124, 6.734, 11.782], [4.085, 9.665, 10.484], [9.292, 9.495, 11.348], [6.623, 10.222, 10.229], [1.221, 0.143, 11.94], [8.066, 5.465, 8.875], [4.774, 3.182, 9.957], [8.691, 0.476, 11.507], [8.619, 6.443, 6.322], [5.19, 9.317, 8.209], [2.451, 5.576, 8.632], [8.099, 9.102, 5.988], [5.113, 3.355, 21.282], [3.644, 6.856, 22.669], [2.348, 1.608, 23.044], [4.108, 5.027, 15.95], [4.79, 8.605, 23.094], [6.038, 6.92, 17.586], [9.819, 5.189, 15.473], [7.643, 3.357, 21.092], [4.238, 2.936, 18.144], [6.23, 5.105, 21.572], [0.979, 1.608, 21.569], [1.078, 6.609, 17.305], [6.442, 4.992, 19.422], [1.387, 4.174, 14.085], [0.98, 8.607, 21.567], [-0.023, 4.965, 17.374], [10.041, 1.605, 23.096], [2.438, -0.329, 18.954], [2.136, 7.143, 14.608], [2.349, 8.61, 23.042], [2.347, 5.111, 23.043], [3.643, -0.145, 22.672], [8.147, 3.558, 15.399], [9.115, 0.072, 17.099], [2.486, 3.48, 18.98], [1.277, 3.398, 17.424], [1.522, 1.588, 19.332], [9.182, 3.203, 17.19], [5.187, 8.892, 17.624], [2.393, 6.857, 21.084], [1.229, 8.597, 19.527], [4.788, 5.104, 23.094], [1.089, 5.052, 19.451], [7.598, 5.108, 23.048], [6.526, 1.686, 19.438], [5.173, 4.878, 17.621], [-0.137, 3.358, 21.282], [6.344, 8.762, 19.429], [-0.136, 6.858, 21.281], [10.042, 8.607, 23.094], [8.894, 6.857, 22.674], [6.567, 0.164, 17.359], [0.518, 1.608, 15.501], [2.972, 5.478, 14.406], [6.57, 3.271, 17.306], [0.143, 1.459, 17.386], [3.642, 3.354, 22.672], [7.644, -0.143, 21.09], [8.749, 8.464, 18.728], [7.6, 1.609, 23.049], [7.645, 6.856, 21.09], [7.912, 3.307, 18.902], [8.822, 5.354, 18.528], [6.231, 1.607, 21.574], [4.287, 0.234, 18.332], [4.505, 9.15, 15.754], [3.569, 5.329, 18.758], [2.393, -0.143, 21.086], [5.115, -0.143, 21.282], [8.896, -0.145, 22.673], [-0.135, -0.143, 21.278], [0.978, 5.108, 21.568], [2.136, 6.865, 18.91], [4.79, 1.606, 23.099], [6.231, 8.606, 21.572], [8.035, -0.161, 18.934], [5.117, 6.856, 21.281], [8.893, 3.356, 22.676], [7.599, 8.609, 23.047], [7.558, 6.93, 18.99], [2.391, 3.357, 21.088], [10.04, 5.107, 23.097], [9.454, 3.292, 13.87], [9.11, 1.594, 19.153], [1.42, -0.132, 17.332], [8.707, 7.281, 15.202], [5.434, 1.6, 18.039], [5.564, 9.807, 14.476], [7.171, 5.564, 15.286], [5.339, 1.048, 14.45], [3.461, 8.312, 18.341], [9.155, 6.213, 13.08], [2.546, 9.888, 12.554], [7.835, 1.695, 15.214], [3.625, 7.476, 11.803], [4.633, 5.973, 13.338], [6.167, 5.319, 13.903], [10.257, 4.847, 13.478], [0.565, 2.488, 14.039], [7.79, 0.191, 15.96], [2.18, 9.3, 15.115]]}, "run_times": ["melt and quench of 2 cells with the learned potential PET-MAD, 64 runs (163 atoms): 2,264 to 5,360 s each on 4 vCPUs (AMD EPYC, Intel Xeon).", "r²SCAN relaxation, 128 runs (163 atoms): 98 to 851 s each on 16 vCPUs (AMD EPYC, Intel Xeon).", "HSE06 single point, 4 runs (163 atoms): 408 to 839 s each on 16 vCPUs (AMD EPYC, Intel Xeon)."]}